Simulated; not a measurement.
{"formula": "La2IrZn", "space_group": "Amm2", "property": "orbital make-up of the electronic states", "method": {"name": "r²SCAN, with Löwdin's projections of the states", "program": "our DFT code", "known_error": "In our tests on 61 crystals, our DFT code and VASP agreed within 0.05 eV on a centre and 1 point on a share nine times in ten, but another choice of orbitals often changes a share by 10 to 60% of itself, and typically moves a centre by 0.1 eV, or by 0.3 for an early metal's d and 0.7 for a metal's p."}, "notes": ["Our DFT code projects the states on free atoms' orbitals, made orthogonal by Löwdin's method, and our own script averages over energy, so counts and shares are approximate.", "A shell's centre is the mean energy of the middle 80% of its filled states, over all its element's atoms, and its marks are the means around their 10% and 90% points. Its count includes its share of the bonds, so a formally empty shell has one too.", "In our tests against measurement (in arXiv:1505.05245 and arXiv:2007.11150), r²SCAN put the d states of Zn and Cd 1.6 to 3.2 eV too high.", "Energies are from the Fermi level, and states are counted down to −12 eV, or −17 for La 5d and Zn 3d. A shell may have gaps between its marks, so its centre is a mean and needn't be a level. Weight in a distant band can pull a mark far out, and the centre too.", "Densities of states are of both spins, and are converged to about 5%, except beside narrow peaks and in dips. Those at the Fermi level are averaged over about 0.1 eV, so beside a steep edge they take in its tail.", "The rest of the states lies in shells that aren't named, such as most elements' outer s, or in no orbital, as between the atoms. Most metals' empty p shells aren't projected on, so their neighbours' counts and shares take in part of that weight.", "The d shell of La is wide enough to take in part of the neighbours' states, so its weight in the filled states and at the Fermi level can be too high.", "The f shell of La is empty in the free atom, so its count is mixed in from other states, and its weight in the filled states and at the Fermi level depends much on the projection.", "These states are calculated without spin–orbit coupling, which would split Ir 5d."], "values": {"filled_shells": {"La 5d": {"electrons_per_atom": 2.3, "centre_eV": -1.96, "lower_mark_eV": -4.5, "upper_mark_eV": -0.2}, "La 4f": {"electrons_per_atom": 0.2, "centre_eV": -1.66, "lower_mark_eV": -3.7, "upper_mark_eV": -0.2}, "Ir 5d": {"electrons_per_atom": 8.1, "centre_eV": -2.32, "lower_mark_eV": -3.2, "upper_mark_eV": -1.5}, "Zn 3d": {"electrons_per_atom": 9.9, "centre_eV": -7.37, "lower_mark_eV": -7.4, "upper_mark_eV": -7.3}}, "states_at_the_fermi_level_per_eV_per_atom": 0.73, "mean_states_per_eV_per_atom_in_ranges_from_the_fermi_level": {"−1.5 to 0 eV": 0.57, "−0.3 to 0 eV": 0.92, "0 to 0.3 eV": 0.7, "0 to 1.5 eV": 1.04}, "shares_at_the_fermi_level_percent": {"La 5d": 63, "Ir 5d": 8, "La 4f": 6, "the rest": 23}, "states_at_the_fermi_level_per_eV_per_atom_of_its_element": {"La 5d": 0.92, "La 4f": 0.082, "Ir 5d": 0.24, "Zn 3d": 0.012}}, "structure": {"cell": {"a": 4.519, "b": 4.103, "c": 11.123}, "sites": [["La", "2a", 0, 0, 0], ["La", "2b", 0.5, 0, 0.2716], ["Ir", "2a", 0, 0, 0.6951], ["Zn", "2b", 0.5, 0, 0.5672]], "relaxed_in": "r²SCAN", "starting_structure": "a calculated one from the Alexandria database"}, "ground_state": {"method": "r²SCAN", "program": "our DFT code", "energy_above_hull_meV_per_atom": 52, "magnetic_order": "none"}, "notes_on_the_results": {"notes": ["Within 1.5 eV of the Fermi level the density of states, per eV and atom and averaged over about 0.1 eV, is highest (1.37) at the upper end of that range. Within 1.5 eV of the Fermi level it is lowest (0.17) at −1.20 eV.", "The remaining notes are on the crystal's structure and ground state.", "Another structure of this formula, one from Alexandria in space group P2_1/m, lies 37 meV per atom below the crystal."]}, "run_times": {"this_property": ["Our DFT code, r²SCAN single point with density of states (4 atoms, 648 k-points, 4,335-point k-mesh for the density of states): 29 s on 16 vCPUs (Intel Xeon)."]}}